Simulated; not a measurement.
{"reaction": "InMe2Et → InHMe2 + C2H4", "what": "β-Hydride elimination from Et in ethyldimethylindium, in the gas", "ligands": {"Me": "methyl", "Et": "ethyl"}, "about": "Each species is calculated as one uncharged molecule in vacuum, in its lowest form found, whatever its form in a real solid, liquid or vapour. Molecules are chosen to fill series, and some have never been made.", "series": ["β-Hydride elimination from Et in MMe2Et, in the gas", "β-Hydride elimination from X in InMe2X, in the gas", "β-Hydride elimination from Et in InEtZ2, in the gas"], "method": {"program": "The DFT code, in Gaussian basis sets, with all electrons and scalar relativity (X2C).", "structures": "Shapes, conformers and spins were searched with the learned potential OrbMol-v2. The lowest few of each spin were then relaxed in PBE0-D3(BJ), which also gave the harmonic vibrations. That used x2c-TZVPPall on C and H, and the energies' basis on other atoms.", "energies": "Single points on those structures, each with a search for lower electronic states, in x2c-TZVPPall (quadruple zeta from K on) with added diffuse functions, and with no counterpoise correction. Open shells are unrestricted, and so is a singlet where that lowers it. Each species has the spin that is lowest in ωB97M-V, which is the main method. ωB97M(2) is a double hybrid.", "CCSD(T)": "On restricted Hartree–Fock orbitals, in x2c-TZVPPall, plus MP2's change on going to x2c-QZVPPall with added diffuse functions. Hf to Hg instead have cc-pwCVTZ-PP and cc-pwCVQZ-PP, with core potentials. The valence is correlated, with any shells just under it, and the rest is frozen. It isn't extrapolated to a complete basis.", "thermal_terms": "An ideal gas at 1 bar, of rigid rotors with PBE0-D3(BJ)'s unscaled harmonic vibrations. The entropy of modes under about 100 cm⁻¹ is damped by Grimme's formula. Only one conformer counts, so entropies and free energies of floppy molecules are rough. All the methods share these terms, and the spin–orbit shift.", "charges_and_bond_orders": "Intrinsic charges and spin populations come from the DFT code's own form of intrinsic atomic orbitals, and bond orders are Wiberg–Mayer indices in similar orbitals.", "spin_orbit_coupling": "Its shift is that of self-consistent two-component PBE0, in a triple-zeta basis with spin–orbit core potentials on heavy atoms. A light degenerate radical has its first-order lowering instead, and a free F, Cl or Br atom has its hydride's shift plus that lowering (an atom's from the DFT code's built-in PBE atom)."}, "check_against_measurements": "This kind of step is unchecked, as the check had no such case. On 16 measured enthalpies of reductive elimination (of H2, CH4, SiH4 or a halogen, mostly from groups 13 and 14), ωB97M-V is off by a mean of 11 kJ/mol (3.7%), and passes the marks that were set beforehand.", "check_of_the_search": "Of 139 random reactions that were searched again, with 2.5 times the effort and other random starts, 0 of 263 species and 2 of 32 saddles came out over 4 kJ/mol lower. The largest fall in a barrier was 41 kJ/mol (13%). The reaction enthalpies moved by a mean of 0.1 kJ/mol (0.04%). That leaves out 1 whose repeat hadn't ended.", "products_less_reactants": {"enthalpy_at_298_K_kJ_per_mol": {"ωB97M-V": 97.1, "PBE0-D3(BJ)": 110.9, "r²SCAN-D4": 102.7, "ωB97M(2)": 100.3, "CCSD(T)": 97.8}, "agreement": "The 5 values agree on its sign. They span 14 kJ/mol, or 14% of ωB97M-V's.", "its_parts_kJ_per_mol": {"ωB97M-V electronic energy": 114.6, "spin–orbit shift": 0.0, "PBE0-D3(BJ) zero-point energy": -18.8, "heating to 298 K": 1.3}, "PBE0-D3(BJ)_entropy_at_298_K_J_per_mol_K": 128, "ωB97M-V_Gibbs_energy_at_1_bar_kJ_per_mol": {"298 K": 59, "500 K": 31, "700 K": 3}, "D3(BJ)_dispersion's_part_of_PBE0's_value_kJ_per_mol": 8.0}, "barrier": {"path": "One step, in the reactant's spin, in which a hydrogen moves from the ligand's β carbon to the centre, through a four-membered ring. No other mechanism was searched, and one may be faster.", "search": "It's the lowest found in 16 tries with the learned potential OrbMol-v2, refined in PBE0-D3(BJ). It was followed downhill to both sides in PBE0-D3(BJ) too.", "check_against_measurements": "This reaction counts as unchecked, as the check had too few cases like it. A check on 9 measured activation energies (of β-hydride elimination from alkyls of B, Al and Ga, and of the decay of SiH4, Si2H6 and GeH4) missed its marks, as only 5 gave a saddle in PBE0. With ωB97M-V added for such saddles, 9 of the same cases give one, and ωB97M-V is off by a mean of 10 kJ/mol (6.3%), and most on Si2H6, whose saddle lies under its products. Its changes between like molecules are 83% off, and too few are clear for a verdict.", "from_the_separate_reactants_to_the_saddle_without_tunnelling": {"enthalpy_at_298_K_kJ_per_mol": {"ωB97M-V": 151.3, "PBE0-D3(BJ)": 146.9, "r²SCAN-D4": 132.9, "ωB97M(2)": 151.8, "CCSD(T)": 150.7}, "agreement": "The 5 values agree on its sign. They span 19 kJ/mol, or 12% of ωB97M-V's.", "its_parts_kJ_per_mol": {"ωB97M-V electronic energy": 164.7, "spin–orbit shift": 0.2, "PBE0-D3(BJ) zero-point energy": -10.9, "heating to 298 K": -2.7}, "PBE0-D3(BJ)_entropy_at_298_K_J_per_mol_K": -35, "ωB97M-V_Gibbs_energy_at_1_bar_kJ_per_mol": {"298 K": 162, "500 K": 167, "700 K": 172}, "D3(BJ)_dispersion's_part_of_PBE0's_value_kJ_per_mol": -2.1}, "saddle_in_PBE0-D3(BJ)": {"imaginary_wavenumber_cm⁻¹": 848, "breaking": [{"bond": "C–H", "length_Å": 1.685, "order": 0.33}, {"bond": "In–C", "length_Å": 2.4, "order": 0.44}], "forming": [{"bond": "In–H", "length_Å": 1.876, "order": 0.52}], "moving_hydrogen's_intrinsic_charge_e": -0.13, "centre's_intrinsic_charge_e": 0.82, "atoms_Å": "In 0.000 0.000 0.000; C -1.943 -0.899 0.140; H -2.220 -1.049 1.183; H -1.922 -1.865 -0.364; H -2.692 -0.270 -0.338; C 1.135 1.698 0.658; H 1.118 1.770 1.745; H 0.730 2.616 0.236; H 2.166 1.583 0.326; C 1.583 -1.674 -1.024; C 1.494 -1.844 0.362; H 0.657 -0.440 -1.701; H 2.457 -1.200 -1.455; H 1.077 -2.364 -1.687; H 0.872 -2.632 0.766; H 2.273 -1.451 1.001"}}, "rates": {"method": "Transition-state theory for this one path, with no tunnelling or recrossing. It's capped where the step or its reverse would outrun the collisions of hard spheres 5 Å across. It's the forward rate alone, in the high-pressure limit, so a small molecule at a reactor's pressure can be far slower, and a surface far faster. The rates aren't checked against measurements, and an error of 10 kJ/mol changes one 8-fold at 300 °C. The methods share their entropies, whose error can be tenfold too, and isn't in the spread.", "200 °C": {"log10_of_the_rate_per_s": {"ωB97M-V": -5.4, "PBE0-D3(BJ)": -4.9, "r²SCAN-D4": -3.4, "ωB97M(2)": -5.5, "CCSD(T)": -5.3}, "spread_across_methods_in_powers_of_ten": 2.1, "in_ωB97M-V": {"set_by": "the saddle", "ΔH_kJ_per_mol": 151, "log10_of_the_prefactor_of_exp(−ΔH/RT)_per_s": 11.3}}, "300 °C": {"log10_of_the_rate_per_s": {"ωB97M-V": -2.3, "PBE0-D3(BJ)": -1.9, "r²SCAN-D4": -0.7, "ωB97M(2)": -2.4, "CCSD(T)": -2.3}, "spread_across_methods_in_powers_of_ten": 1.7, "in_ωB97M-V": {"set_by": "the saddle", "ΔH_kJ_per_mol": 151, "log10_of_the_prefactor_of_exp(−ΔH/RT)_per_s": 11.4}}, "400 °C": {"log10_of_the_rate_per_s": {"ωB97M-V": -0.2, "PBE0-D3(BJ)": 0.2, "r²SCAN-D4": 1.3, "ωB97M(2)": -0.2, "CCSD(T)": -0.1}, "spread_across_methods_in_powers_of_ten": 1.5, "in_ωB97M-V": {"set_by": "the saddle", "ΔH_kJ_per_mol": 151, "log10_of_the_prefactor_of_exp(−ΔH/RT)_per_s": 11.5}}}, "species": [{"species": "InMe2Et", "name": "ethyldimethylindium", "formula": "C4H11In", "spin": "singlet", "starts_relaxed": {"by the learned potential": 24, "by DFT, until clearly higher": 2}, "in_PBE0-D3(BJ)": {"bonds_to_the_centre": [{"ligand": "Me", "count": 2, "distances_Å": {"In–C": 2.166}, "bond_order": 0.85, "relaxed_force_constant_N_per_m": 184, "ligand's_intrinsic_charge_e": -0.33}, {"ligand": "Et", "count": 1, "distances_Å": {"In–C": 2.176}, "bond_order": 0.83, "relaxed_force_constant_N_per_m": 177, "ligand's_intrinsic_charge_e": -0.32}], "angles_degrees": {"C–In–C": [119, 122]}, "centre's_charge_e": {"intrinsic": 0.99, "Bader": 1.22}, "dipole_moment_D": 0.18, "highest_filled_level_eV": -6.61, "orbital_gap_eV": 5.73, "zero_point_energy_kJ_per_mol": 352.5, "entropy_at_298_K_J_per_mol_K": 428, "strongest_harmonic_infrared_bands_[cm⁻¹,km/mol]": [[492, 43], [503, 43], [684, 50], [732, 70], [3025, 62]], "atoms_Å": "In 0.000 0.000 0.000; C -1.042 0.073 1.897; H -1.972 -0.495 1.821; H -0.445 -0.356 2.702; H -1.303 1.100 2.156; C -0.718 1.199 -1.656; H -0.964 2.208 -1.322; H -1.629 0.755 -2.063; H 0.019 1.260 -2.456; C 2.477 -1.047 -1.609; C 1.740 -1.273 -0.296; H 2.862 -0.027 -1.687; H 3.331 -1.722 -1.726; H 1.825 -1.202 -2.472; H 2.407 -1.127 0.559; H 1.392 -2.308 -0.220"}}, {"species": "InHMe2", "name": "hydridodimethylindium", "formula": "C2H7In", "spin": "singlet", "starts_relaxed": {"by the learned potential": 16, "by DFT, until clearly higher": 1}, "in_PBE0-D3(BJ)": {"bonds_to_the_centre": [{"ligand": "H", "count": 1, "distances_Å": {"In–H": 1.738}, "bond_order": 0.9, "relaxed_force_constant_N_per_m": 178, "ligand's_intrinsic_charge_e": -0.2}, {"ligand": "Me", "count": 2, "distances_Å": {"In–C": 2.158}, "bond_order": 0.87, "relaxed_force_constant_N_per_m": 190, "ligand's_intrinsic_charge_e": -0.33}], "angles_degrees": {"C–In–C": [120], "C–In–H": [119, 121]}, "centre's_charge_e": {"intrinsic": 0.86, "Bader": 1.19}, "dipole_moment_D": 0.58, "highest_filled_level_eV": -7.2, "orbital_gap_eV": 5.99, "zero_point_energy_kJ_per_mol": 199.5, "entropy_at_298_K_J_per_mol_K": 337, "strongest_harmonic_infrared_bands_[cm⁻¹,km/mol]": [[330, 43], [450, 137], [707, 136], [740, 63], [1764, 290]], "atoms_Å": "In 0.000 0.000 0.000; H -0.787 -0.810 -1.321; C -1.087 1.377 1.258; H -1.017 1.059 2.300; H -0.637 2.370 1.189; H -2.137 1.447 0.980; C 2.093 -0.374 0.373; H 2.431 0.105 1.291; H 2.689 0.008 -0.460; H 2.279 -1.447 0.442"}}, {"species": "C2H4", "name": "ethylene", "formula": "C2H4", "smiles": "C=C", "spin": "singlet"}], "run_times": ["search over shapes, conformers and spins, with the learned potential OrbMol-v2, 3 runs (6 to 16 atoms): 14 to 80 s each on 4 vCPUs (AMD EPYC).", "PBE0-D3(BJ) relaxations and vibrations, in the DFT code (16 atoms): 161 s on 8 vCPUs (AMD EPYC).", "single points in four functionals, with PBE0's charges and bond orders, in the DFT code, 2 runs (16 atoms): 92 to 99 s each on 8 vCPUs (AMD EPYC).", "PBE0-D3(BJ) relaxations and vibrations, in the DFT code, 2 runs (6 to 10 atoms): 10 to 87 s each on 4 vCPUs (AMD EPYC).", "single points in four functionals, with PBE0's charges and bond orders, in the DFT code, 2 runs (6 to 10 atoms): 17 to 69 s each on 4 vCPUs (AMD EPYC).", "PBE0 single points without and with spin–orbit coupling, in the DFT code, 4 runs (6 to 16 atoms): 3 to 14 s each on 4 vCPUs (AMD EPYC).", "CCSD(T) in a triple-zeta basis, and MP2 in a quadruple-zeta one, in the DFT code, 2 runs (16 atoms): 86 to 131 s each on 16 vCPUs (AMD EPYC).", "CCSD(T) in a triple-zeta basis, and MP2 in a quadruple-zeta one, in the DFT code (10 atoms): 32 s on 8 vCPUs (AMD EPYC).", "CCSD(T) in a triple-zeta basis, and MP2 in a quadruple-zeta one, in the DFT code (6 atoms): 5 s on 4 vCPUs (AMD EPYC).", "search for the saddle point, with the learned potential OrbMol-v2 (16 atoms): 222 s on 4 vCPUs (AMD EPYC).", "PBE0-D3(BJ) saddle search and vibrations, in the DFT code (16 atoms): 275 s on 8 vCPUs (AMD EPYC)."]}